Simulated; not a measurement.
{"material": "Pnma GeSe(100) on P6₃/mmc MoTe₂(0001)", "family": "junctions of semiconductors and insulators", "design": {"substrate": "MoTe2", "film": "GeSe", "fit": 1}, "method": "One abrupt interface between two stoichiometric slabs in vacuum, at 0 K, with the film strained to the substrate. Indices are on the axes of each space group's standard setting. Each crystal was relaxed beforehand in r²SCAN+rVV10 in VASP. The learned potential PET-MAD ranked its faces and endings, and with D3 chose the arrangement, and but for magnetic metals and some other magnets set the film's thinning and inner displacements and each slab's far face, which DFT holds as they are. r²SCAN+rVV10 in our DFT code (PAW, 480 eV, dipole correction) relaxed up to 6 Å on each side of the interface, and the same atoms of each slab alone, for up to three pairs of endings. The values are those of the pair with the highest work of separation less the cost of its two cuts, which is the potential's less what the bare slabs gain in DFT. Band edges are those of the unstrained bulk crystals in HSE06, plus any spin–orbit shift from r²SCAN in VASP, lined up by the atoms' potentials in each slab's middle, and followed to the interface along any field there.", "check_against_measurements": {"summary": "The valence offsets were compared with published measurements on 103 pairs, whatever face was measured, and the conduction offsets on 40, many of them derived from measured gaps. They were 0.91 and 0.93 eV off (root mean square). Half of the valence offsets were within 0.38 eV, but 19 missed by over 1 eV, and the worst by 3.9 eV. Sorted afterwards, those with a face that is said to be made neutral by a partly filled plane, or with a warning of a field, did no better than predicting no change, and those with a gap of over 6 eV were about 1.2 eV off. The work and the dipole are unchecked. About a fifth of the library was added after this comparison: most of its magnets, ordered alloys and semimetals, every crystal of over 24 atoms, and those with Pr, Nd or a noble gas.", "properties": {"valence offset": {"bar": "missed, with a mean error in a change of 0.92 eV, against a bar of 0.35 and 1.76 for predicting no change", "least_change_taken_as_resolved": "0.95 eV"}, "conduction offset": {"bar": "missed, with a mean error in a change of 0.70 eV, against a bar of 0.35 and 1.42 for predicting no change", "least_change_taken_as_resolved": "0.95 eV"}}}, "warnings": ["Nothing tests how far the two crystals would react in time, or whether this interface could be grown. Other faces, endings or oxygen contents can give very different values."], "caution": "Some of these results are doubtful; see the notes after them.", "substrate": {"formula": "MoTe2", "space_group": "P6_3/mmc", "lattice_lengths_A": [3.546, 3.546, 14.239], "face": "(0001)", "cells_in_the_ending": 1, "outer_planes_before_relaxing": "Te, Mo at 1.8 Å", "on_the_relaxed_bare_face": "each element's outermost atom lies at a depth of 0.0 Å for Te and 1.8 Å for Mo", "hse06_gap_eV": 1.21, "r2scan_rvv10_gap_without_spin_orbit_coupling_eV": 0.9, "spin_orbit_coupling_included": true, "bare_ionisation_energy_eV": 5.14, "bare_electron_affinity_eV": 3.93}, "film": {"formula": "GeSe", "space_group": "Pnma", "lattice_lengths_A": [10.904, 3.785, 4.571], "face": "(100)", "cells_in_the_ending": 1, "outer_planes_before_relaxing": "GeSe, GeSe at 2.6 Å", "on_the_relaxed_bare_face": "each element's outermost atom lies at a depth of 0.0 Å for Ge and 0.2 Å for Se", "note": "The lattice lengths are the unstrained crystal's, and the bare levels the strained film's.", "hse06_gap_eV": 1.33, "r2scan_rvv10_gap_without_spin_orbit_coupling_eV": 1.04, "spin_orbit_coupling_included": true, "bare_ionisation_energy_eV": 4.94, "bare_electron_affinity_eV": 3.61}, "fit": "5 cells of GeSe(100) on 8 of MoTe₂(0001), with [011] along [1-100], in 87.1 Å² and 196 atoms; the film is strained by +3.6% and −2.8% in the plane and −0.2% along its normal", "values": {"valence_offset_eV": 0.26, "conduction_offset_eV": 0.38, "work_of_separation_J_per_m2": 0.36, "shortest_distance_across_A": 3.55, "interface_dipole_eV": 0.06, "alignment": "staggered (type II), with the lower conduction edge in MoTe₂ and the higher valence edge in GeSe"}, "standard_errors": {}, "definitions": {"valence_offset_eV": "The film's valence edge less the substrate's.", "conduction_offset_eV": "The film's conduction edge less the substrate's.", "work_of_separation_J_per_m2": "The energy to part the interface into two relaxed slabs, with the film still strained.", "shortest_distance_across_A": "The shortest distance between an atom of the substrate and one of the film.", "interface_dipole_eV": "How far joining raises the film's levels against the substrate's, from where a common vacuum level puts them."}, "search": ["the learned potential PET-MAD, with D3's dispersion, relaxed 32 placings, and has a work of separation of 0.35 J/m² for this one", "MoTe₂ ends, before relaxing and in one cell of its face, in Te, Mo at 1.8 Å", "GeSe ends, before relaxing and in one cell of its face, in GeSe, GeSe at 2.6 Å"], "other_endings": [], "bonding": "shortest distance across 3.55 Å (Ge–Te, the film's atom first); contacts within 1.17 times their covalent radii and 0.7 Å of both atoms' shortest: none", "structure": {"cell_A": [[0.0, 6.142, 0.0], [-14.183, 0.0, 0.0], [0.0, 0.0, 67.2]], "symbols": "Te Mo Te Te Mo Te Te Mo Te Te Mo Te Te Mo Te Te Mo Te Te Mo Te Te Mo Te Te Mo Te Te Mo Te Te Mo Te Te Mo Te Te Mo Te Te Mo Te Te Mo Te Te Mo Te Te Mo Te Te Mo Te Te Mo Te Te Mo Te Te Mo Te Te Mo Te Te Mo Te Te Mo Te Te Mo Te Te Mo Te Te Mo Te Te Mo Te Te Mo Te Te Mo Te Te Mo Te Te Mo Te Ge Se Se Ge Ge Se Se Ge Ge Se Se Ge Ge Se Se Ge Ge Se Se Ge Ge Se Se Ge Ge Se Se Ge Ge Se Se Ge Ge Se Se Ge Ge Se Se Ge Ge Se Se Ge Ge Se Se Ge Ge Se Se Ge Ge Se Se Ge Ge Se Se Ge Ge Se Se Ge Ge Se Se Ge Ge Se Se Ge Ge Se Se Ge Ge Se Se Ge Ge Se Se Ge Ge Se Se Ge Ge Se Se Ge Ge Se Se Ge Ge Se Se Ge", "substrate_atoms": 96, "positions_from_the_learned_potential_A": [[-8.87, 1.02, 7.15], [-10.64, 2.05, 8.94], [-8.87, 1.02, 10.73], [-10.64, 2.05, 14.21], [-8.86, 1.02, 16.01], [-10.64, 2.05, 17.8], [-8.86, 1.02, 21.33], [-10.64, 2.05, 23.13], [-8.86, 1.02, 24.92], [-10.62, 2.06, 28.4], [-8.85, 1.05, 30.19], [-10.63, 2.07, 31.98], [-10.64, 4.09, 7.15], [-12.42, 5.12, 8.94], [-10.64, 4.09, 10.73], [-12.41, 5.12, 14.21], [-10.64, 4.09, 16.01], [-12.41, 5.12, 17.8], [-10.64, 4.09, 21.33], [-12.41, 5.12, 23.13], [-10.64, 4.09, 24.92], [-12.4, 5.13, 28.4], [-10.62, 4.12, 30.19], [-12.39, 5.13, 31.98], [-5.32, 1.02, 7.15], [-7.1, 2.05, 8.94], [-5.32, 1.02, 10.73], [-7.09, 2.05, 14.21], [-5.32, 1.02, 16.01], [-7.09, 2.05, 17.8], [-5.32, 1.02, 21.33], [-7.09, 2.05, 23.13], [-5.32, 1.02, 24.92], [-7.08, 2.07, 28.41], [-5.31, 1.05, 30.2], [-7.08, 2.08, 31.99], [-7.1, 4.09, 7.15], [-8.87, 5.12, 8.94], [-7.1, 4.09, 10.73], [-8.86, 5.12, 14.21], [-7.09, 4.09, 16.01], [-8.86, 5.12, 17.8], [-7.09, 4.09, 21.33], [-8.86, 5.12, 23.13], [-7.09, 4.09, 24.92], [-8.85, 5.14, 28.4], [-7.08, 4.12, 30.19], [-8.85, 5.14, 31.98], [-1.78, 1.02, 7.15], [-3.55, 2.05, 8.94], [-1.78, 1.02, 10.73], [-3.55, 2.05, 14.21], [-1.77, 1.02, 16.01], [-3.55, 2.05, 17.8], [-1.77, 1.02, 21.33], [-3.55, 2.05, 23.13], [-1.77, 1.02, 24.92], [-3.54, 2.07, 28.41], [-1.76, 1.04, 30.2], [-3.53, 2.07, 32.0], [-3.55, 4.09, 7.15], [-5.33, 5.12, 8.94], [-3.55, 4.09, 10.73], [-5.32, 5.12, 14.21], [-3.55, 4.09, 16.01], [-5.32, 5.12, 17.8], [-3.55, 4.09, 21.33], [-5.32, 5.12, 23.13], [-3.55, 4.09, 24.92], [-5.3, 5.14, 28.41], [-3.54, 4.11, 30.2], [-5.31, 5.14, 32.0], [-12.42, 1.02, 7.15], [-0.01, 2.05, 8.94], [-12.42, 1.02, 10.73], [-14.18, 2.05, 14.21], [-12.41, 1.02, 16.01], [-14.18, 2.05, 17.8], [-12.41, 1.02, 21.33], [-14.18, 2.05, 23.13], [-12.41, 1.02, 24.92], [-14.18, 2.06, 28.4], [-12.4, 1.04, 30.19], [-14.17, 2.06, 31.99], [-0.0, 4.09, 7.15], [-1.78, 5.12, 8.94], [-0.01, 4.09, 10.73], [-1.77, 5.12, 14.21], [0.0, 4.09, 16.01], [-1.77, 5.12, 17.8], [0.0, 4.09, 21.33], [-1.77, 5.12, 23.13], [0.0, 4.09, 24.92], [-1.76, 5.14, 28.41], [-14.17, 4.11, 30.2], [-1.76, 5.13, 31.99], [-4.33, 0.45, 60.05], [-1.8, 0.36, 59.82], [-4.64, 0.96, 57.58], [-4.31, 3.51, 57.35], [-3.62, 5.58, 54.56], [-3.29, 1.98, 54.28], [-6.13, 2.6, 52.07], [-3.62, 2.51, 51.79], [-4.38, 0.4, 49.12], [-1.87, 0.31, 48.84], [-4.71, 0.92, 46.62], [-4.38, 3.47, 46.35], [-3.62, 5.58, 43.68], [-3.29, 1.98, 43.39], [-6.13, 2.6, 41.19], [-3.62, 2.51, 40.9], [-4.34, 0.41, 38.1], [-1.82, 0.34, 37.9], [-4.66, 0.93, 35.61], [-4.34, 3.48, 35.38], [-7.16, 4.13, 60.05], [-4.64, 4.05, 59.82], [-7.47, 4.64, 57.58], [-7.15, 1.05, 57.35], [-6.46, 3.13, 54.56], [-6.13, 5.67, 54.28], [-8.97, 0.14, 52.07], [-6.46, 0.06, 51.79], [-7.22, 4.09, 49.12], [-4.71, 4.0, 48.84], [-7.55, 4.61, 46.62], [-7.22, 1.01, 46.35], [-6.46, 3.13, 43.68], [-6.13, 5.67, 43.39], [-8.97, 0.14, 41.19], [-6.46, 0.06, 40.9], [-7.15, 4.07, 38.11], [-4.63, 4.0, 37.86], [-7.49, 4.59, 35.63], [-7.2, 1.0, 35.44], [-12.84, 5.36, 60.05], [-10.31, 5.28, 59.82], [-13.15, 5.87, 57.58], [-12.82, 2.28, 57.35], [-12.13, 4.35, 54.56], [-11.8, 0.76, 54.28], [-0.46, 1.37, 52.07], [-12.13, 1.28, 51.79], [-12.89, 5.31, 49.12], [-10.38, 5.22, 48.84], [-13.22, 5.84, 46.62], [-12.89, 2.24, 46.35], [-12.13, 4.35, 43.68], [-11.8, 0.76, 43.39], [-0.46, 1.37, 41.19], [-12.13, 1.28, 40.9], [-12.84, 5.36, 38.11], [-10.32, 5.24, 37.89], [-13.17, 5.91, 35.62], [-12.82, 2.3, 35.42], [-10.0, 1.68, 60.05], [-7.48, 1.59, 59.82], [-10.31, 2.19, 57.58], [-9.99, 4.74, 57.35], [-9.29, 0.67, 54.56], [-8.96, 3.21, 54.28], [-11.8, 3.83, 52.07], [-9.29, 3.74, 51.79], [-10.05, 1.63, 49.12], [-7.54, 1.54, 48.84], [-10.38, 2.15, 46.62], [-10.06, 4.7, 46.35], [-9.29, 0.67, 43.68], [-8.96, 3.21, 43.39], [-11.8, 3.83, 41.19], [-9.29, 3.74, 40.9], [-9.99, 1.64, 38.16], [-7.47, 1.52, 37.92], [-10.3, 2.15, 35.68], [-10.01, 4.7, 35.43], [-1.49, 2.9, 60.05], [-13.15, 2.82, 59.82], [-1.8, 3.42, 57.58], [-1.48, 5.96, 57.35], [-0.78, 1.9, 54.56], [-0.46, 4.44, 54.28], [-3.29, 5.05, 52.07], [-0.78, 4.97, 51.79], [-1.54, 2.86, 49.12], [-13.22, 2.77, 48.84], [-1.87, 3.38, 46.62], [-1.55, 5.93, 46.35], [-0.78, 1.9, 43.68], [-0.46, 4.44, 43.39], [-3.29, 5.05, 41.19], [-0.78, 4.97, 40.9], [-1.51, 2.89, 38.1], [-13.17, 2.82, 37.88], [-1.81, 3.42, 35.6], [-1.52, 5.99, 35.42]], "relaxed_positions_A": [[-8.87, 1.02, 7.15], [-10.64, 2.05, 8.94], [-8.87, 1.02, 10.73], [-10.64, 2.05, 14.21], [-8.86, 1.02, 16.01], [-10.64, 2.05, 17.8], [-8.86, 1.02, 21.33], [-10.64, 2.05, 23.13], [-8.86, 1.02, 24.92], [-10.63, 2.06, 28.41], [-8.85, 1.05, 30.2], [-10.63, 2.07, 31.98], [-10.64, 4.09, 7.15], [-12.42, 5.12, 8.94], [-10.64, 4.09, 10.73], [-12.41, 5.12, 14.21], [-10.64, 4.09, 16.01], [-12.41, 5.12, 17.8], [-10.64, 4.09, 21.33], [-12.41, 5.12, 23.13], [-10.64, 4.09, 24.92], [-12.4, 5.13, 28.4], [-10.63, 4.11, 30.19], [-12.39, 5.12, 32.0], [-5.32, 1.02, 7.15], [-7.1, 2.05, 8.94], [-5.32, 1.02, 10.73], [-7.09, 2.05, 14.21], [-5.32, 1.02, 16.01], [-7.09, 2.05, 17.8], [-5.32, 1.02, 21.33], [-7.09, 2.05, 23.13], [-5.32, 1.02, 24.92], [-7.08, 2.07, 28.41], [-5.31, 1.04, 30.21], [-7.08, 2.08, 31.99], [-7.1, 4.09, 7.15], [-8.87, 5.12, 8.94], [-7.1, 4.09, 10.73], [-8.86, 5.12, 14.21], [-7.09, 4.09, 16.01], [-8.86, 5.12, 17.8], [-7.09, 4.09, 21.33], [-8.86, 5.12, 23.13], [-7.09, 4.09, 24.92], [-8.85, 5.14, 28.4], [-7.08, 4.12, 30.2], [-8.85, 5.14, 31.98], [-1.78, 1.02, 7.15], [-3.55, 2.05, 8.94], [-1.78, 1.02, 10.73], [-3.55, 2.05, 14.21], [-1.77, 1.02, 16.01], [-3.55, 2.05, 17.8], [-1.77, 1.02, 21.33], [-3.55, 2.05, 23.13], [-1.77, 1.02, 24.92], [-3.54, 2.07, 28.41], [-1.77, 1.04, 30.2], [-3.53, 2.06, 32.0], [-3.55, 4.09, 7.15], [-5.33, 5.12, 8.94], [-3.55, 4.09, 10.73], [-5.32, 5.12, 14.21], [-3.55, 4.09, 16.01], [-5.32, 5.12, 17.8], [-3.55, 4.09, 21.33], [-5.32, 5.12, 23.13], [-3.55, 4.09, 24.92], [-5.3, 5.14, 28.41], [-3.54, 4.11, 30.21], [-5.31, 5.14, 32.01], [-12.42, 1.02, 7.15], [-0.01, 2.05, 8.94], [-12.42, 1.02, 10.73], [-14.18, 2.05, 14.21], [-12.41, 1.02, 16.01], [-14.18, 2.05, 17.8], [-12.41, 1.02, 21.33], [-14.18, 2.05, 23.13], [-12.41, 1.02, 24.92], [-14.18, 2.06, 28.41], [-12.41, 1.03, 30.2], [-14.18, 2.05, 32.0], [-0.0, 4.09, 7.15], [-1.78, 5.12, 8.94], [-0.01, 4.09, 10.73], [-1.77, 5.12, 14.21], [0.0, 4.09, 16.01], [-1.77, 5.12, 17.8], [0.0, 4.09, 21.33], [-1.77, 5.12, 23.13], [0.0, 4.09, 24.92], [-1.76, 5.13, 28.41], [-14.17, 4.1, 30.2], [-1.76, 5.13, 31.98], [-4.32, 0.44, 60.01], [-1.8, 0.35, 59.78], [-4.63, 0.95, 57.55], [-4.31, 3.5, 57.31], [-3.62, 5.57, 54.52], [-3.29, 1.98, 54.24], [-6.12, 2.59, 52.03], [-3.62, 2.5, 51.75], [-4.38, 0.39, 49.08], [-1.87, 0.3, 48.8], [-4.71, 0.92, 46.59], [-4.38, 3.46, 46.31], [-3.62, 5.57, 43.64], [-3.29, 1.98, 43.36], [-6.12, 2.59, 41.15], [-3.62, 2.5, 40.86], [-4.34, 0.41, 38.09], [-1.82, 0.36, 37.89], [-4.66, 0.92, 35.6], [-4.34, 3.47, 35.37], [-7.16, 4.12, 60.01], [-4.63, 4.04, 59.78], [-7.47, 4.64, 57.55], [-7.15, 1.04, 57.31], [-6.45, 3.12, 54.52], [-6.12, 5.66, 54.24], [-8.96, 0.13, 52.03], [-6.45, 0.05, 51.75], [-7.21, 4.08, 49.08], [-4.7, 3.99, 48.8], [-7.54, 4.6, 46.59], [-7.22, 1.0, 46.31], [-6.45, 3.12, 43.64], [-6.12, 5.66, 43.36], [-8.96, 0.13, 41.15], [-6.45, 0.05, 40.86], [-7.16, 4.06, 38.11], [-4.64, 4.0, 37.85], [-7.48, 4.57, 35.62], [-7.2, 0.98, 35.44], [-12.83, 5.35, 60.01], [-10.31, 5.27, 59.78], [-13.14, 5.86, 57.55], [-12.82, 2.27, 57.31], [-12.13, 4.35, 54.52], [-11.8, 0.75, 54.24], [-0.45, 1.36, 52.03], [-12.13, 1.28, 51.75], [-12.88, 5.3, 49.08], [-10.38, 5.22, 48.8], [-13.22, 5.83, 46.59], [-12.89, 2.23, 46.31], [-12.13, 4.35, 43.64], [-11.8, 0.75, 43.36], [-0.45, 1.36, 41.15], [-12.13, 1.28, 40.86], [-12.84, 5.37, 38.12], [-10.33, 5.24, 37.89], [-13.17, 5.92, 35.63], [-12.81, 2.31, 35.43], [-10.0, 1.67, 60.01], [-7.47, 1.58, 59.78], [-10.31, 2.18, 57.55], [-9.98, 4.73, 57.31], [-9.29, 0.66, 54.52], [-8.96, 3.2, 54.24], [-11.8, 3.82, 52.03], [-9.29, 3.73, 51.75], [-10.05, 1.62, 49.08], [-7.54, 1.53, 48.8], [-10.38, 2.14, 46.59], [-10.05, 4.69, 46.31], [-9.29, 0.66, 43.64], [-8.96, 3.2, 43.36], [-11.8, 3.82, 41.15], [-9.29, 3.73, 40.86], [-9.99, 1.63, 38.18], [-7.47, 1.52, 37.92], [-10.29, 2.16, 35.71], [-10.01, 4.68, 35.43], [-1.49, 2.89, 60.01], [-13.14, 2.81, 59.78], [-1.8, 3.41, 57.55], [-1.47, 5.96, 57.31], [-0.78, 1.89, 54.52], [-0.45, 4.43, 54.24], [-3.29, 5.05, 52.03], [-0.78, 4.96, 51.75], [-1.54, 2.85, 49.08], [-13.21, 2.76, 48.8], [-1.87, 3.37, 46.59], [-1.54, 5.92, 46.31], [-0.78, 1.89, 43.64], [-0.45, 4.43, 43.36], [-3.29, 5.05, 41.15], [-0.78, 4.96, 40.86], [-1.51, 2.91, 38.08], [-13.17, 2.83, 37.89], [-1.8, 3.43, 35.58], [-1.52, 6.0, 35.42]], "largest_force_eV_per_A": 0.014}, "notes_on_the_results": {"warnings": ["The calculated cell of GeSe differs in shape from its measured one by over 5%, so the fit and the strains may not be the real crystal's."]}, "run_times": ["structure search with the learned potential PET-MAD and D3 (196 atoms): 229 s on 16 vCPUs (AMD EPYC).", "r²SCAN+rVV10 potentials and edges of a bulk crystal in our DFT code, 2 runs (6 to 8 atoms): 4 to 7 s each on 16 vCPUs (AMD EPYC).", "HSE06 band edges of a bulk crystal in our DFT code, 2 runs (6 to 8 atoms): 10 to 31 s each on 16 vCPUs (AMD EPYC, Intel Xeon).", "r²SCAN+rVV10 relaxation of a slab in our DFT code, 3 runs (96 to 196 atoms): 80 to 822 s each on 16 vCPUs (AMD EPYC).", "r²SCAN+rVV10 single point of a slab in our DFT code, 3 runs (96 to 196 atoms): 88 to 498 s each on 16 vCPUs (AMD EPYC)."]}